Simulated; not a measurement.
{"formula": "BaGa4Se7", "space_group": "Pc", "property": "large polarons", "method": {"name": "r²SCAN+rVV10, by Fröhlich's model and Feynman's solution of it, from the band masses, the Born charges and the vibrations at Γ, with the response to a field in r²SCAN", "program": "dft", "known_error": "In our tests on six simple semiconductors and halides, the electrons' coupling lay within 20% of the value that follows from measurements in five (listed by Devreese, arXiv:cond-mat/0004497) and was half of it in CuCl (whose measured phonon we took from memory), and holes, edges of d or f bands and compounds of Pb, Bi or Po weren't tested."}, "notes": ["Spin–orbit coupling is left out. Where an edge is made of the levels of Se, other than s levels, it can change that carrier's mass severalfold, and the other values change with the mass.", "Masses are in electron masses, at the polar phonons' energy from each band edge, and α is the Fröhlich coupling. The model leaves out short-range forces, which can trap a carrier whatever its α.", "Here k is in the reciprocal vectors of the cell that is given.", "The remaining notes are on the crystal's structure and ground state.", "The gap in r²SCAN+rVV10 is typically 20 to 30% too narrow, by our tests."], "caution": "Some of these results are doubtful; see the notes after them.", "structure": {"cell": {"a": 7.648, "b": 6.523, "c": 14.711, "beta": 121.09}, "sites": [["Ba", "2a", 0, 0.1457, 0], ["Ga", "2a", 0.0737, 0.3431, 0.3194], ["Ga", "2a", 0.3287, 0.1359, 0.8219], ["Ga", "2a", 0.558, 0.3351, 0.3059], ["Ga", "2a", 0.5669, 0.4896, 0.0471], ["Se", "2a", 0.2387, 0.3928, 0.5048], ["Se", "2a", 0.2366, 0.481, 0.7373], ["Se", "2a", 0.4673, 0.0097, 0.2231], ["Se", "2a", 0.5622, 0.1339, 0.0082], ["Se", "2a", 0.7492, 0.4696, 0.7429], ["Se", "2a", 0.7826, 0.3514, 0.4929], ["Se", "2a", 0.9968, 0.0041, 0.7672]], "relaxed_in": "r²SCAN+rVV10", "starting_structure": "a measured one from the Crystallography Open Database"}, "values": {"electron_frohlich_coupling": null, "electron_polaron_binding_meV": null, "electron_polaron_mass_m_e": null, "hole_frohlich_coupling": null, "hole_polaron_binding_meV": null, "hole_polaron_mass_m_e": null, "mean_longitudinal_polar_phonon_meV": null}, "ground_state": {"method": "r²SCAN+rVV10", "program": "dft", "energy_above_hull_meV_per_atom": 2, "magnetic_order": "none"}, "notes_on_the_results": {"notes": ["A polar vibration is so soft that the coupling depends on small errors in the forces. The lowest polar one lies at 12 cm⁻¹, and its kinetic energy is 53% Se and 37% Ba. Adding (2.5 meV)² to the square of each vibration's energy changes the coupling by more than our limit of 8%.", "ε∞ is 6.36 and ε₀ is 13.3, and 1/ε∞ − 1/ε₀, as a mean over directions, is 0.0821. The longitudinal polar modes that screen most lie between 7 and 36 meV. One mean stands for them only roughly. Of all this, only ε∞ counts as a value.", "Electrons, at Γ: the conductivity mass is 0.21, and α uses ⟨√m⟩² = 0.22. Summed over the polar modes, α is 1.20, and with a mean phonon of 16 meV the length √(ħ/2mω) is 33.3 Å. The polaron is bound by 19.3 meV, and its mass is 0.26. None of these numbers for the electrons counts as a value, since they rest on that soft vibration.", "Holes, at Γ: the conductivity mass is 0.53, and α uses ⟨√m⟩² = 0.83. Summed over the polar modes, α is 2.39, and with a mean phonon of 16 meV the length √(ħ/2mω) is 17.0 Å. The polaron is bound by 38.9 meV, and its mass is 1.3. With the band's anisotropy, the coupling is taken to add to the polaron's mass as α = 3.99 would in a round band. By direction and band, the masses run from about 0.17 to 3.2 or more, so one mass stands for them only roughly. Another valley at the zone-boundary point k = (0, 0.5, 0), 0.09 eV further from the gap, is left out. None of these numbers for the holes counts as a value, since they rest on that soft vibration.", "The lowest vibration at Γ, at 12 cm⁻¹, is too near zero to tell whether the crystal would distort."]}, "run_times": {"this_property": ["r²SCAN+rVV10 finite-difference Γ-point phonons with their ground state (24 atoms, 24 k-points): 11 min on 16 vCPUs (AMD EPYC).", "r²SCAN DFPT permittivity and Born charges with their ground state (24 atoms, 24 k-points, further k-points of its own for the field's response): 6.2 min on 16 vCPUs (Intel Xeon).", "r²SCAN+rVV10 single point with band energies (24 atoms, 18 k-points, bands at 105 k-points): 81 s on 16 vCPUs (Intel Xeon).", "r²SCAN+rVV10 single point with band energies, 3 runs (24 atoms, 18 k-points): from 9 s (bands at 5 k-points) to 43 s (bands at 14 k-points) on 16 vCPUs, summing to 61 s.", "Together these used 5.1 vCPU-hours."]}}